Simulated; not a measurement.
{"formula": "Ba4AgAuO6", "space_group": "Cmcm", "property": "point defect", "of": {"defect": "interstitial O"}, "method": {"name": "r²SCAN supercell at one k-point, searched from several starting structures in PBEsol, relaxed in VASP, given its energies by single points in our DFT code, corrected for its size, and set against HSE06's band edges", "program": "VASP 6.6.1 for the supercells' structures, with our DFT code for their energies, our DFT code for the band edges and the permittivity, and pydefect 0.10.1 for the correction", "known_error": "This sort of defect wasn't checked systematically, but donors' levels deeper than 0.1 eV were 0.4 eV from measured ones on average, and anion vacancies' 0.6 eV; formation energies were 0.5 eV off for Schottky and Frenkel pairs, nearly all in halides, and a like calculation of neutral oxygen vacancies was 0.8 eV off. All those tests but the oxygen vacancies' had VASP's energies for the supercells, and not our DFT code's. The cells weren't relaxed again in our DFT code, which would usually change the energies only slightly."}, "notes": ["Charges from 0 to −2 were calculated, in a supercell of 72 atoms whose images lie 10.9 Å apart. There, at one mean-value k-point, away from Γ, VASP relaxed nine defect structures with PBEsol, and then, with r²SCAN, the best at each charge that the defect held. A relaxation stops, often at its first step in the second functional, once it is predicted to gain under 4 meV more in the first or 8 meV in the second, and that gain is counted. One that runs out of steps may have up to 50 meV left. The size correction (after Kumagai and Oba) uses a static permittivity of 12 to 20 by axis.", "The remaining notes are on the crystal's structure and ground state.", "r²SCAN puts Cu's and Ag's filled d levels too high, so such a compound's gap is typically 0.8 to 1.5 eV too narrow, and can close."], "caution": "Some of these results are doubtful; see the notes after them.", "structure": {"cell": {"a": 13.258, "b": 5.807, "c": 11.431}, "sites": [["Ag", "4c", 0, 0.4052, 0.25], ["Ba", "8e", 0.3536, 0, 0], ["Ba", "8g", 0.1457, 0.9338, 0.25], ["Au", "4a", 0, 0, 0], ["O", "8e", 0.1538, 0, 0], ["O", "8f", 0, 0.27, 0.6089], ["O", "8g", 0.1598, 0.4022, 0.25]], "relaxed_in": "r²SCAN", "starting_structure": "a measured one from the Crystallography Open Database"}, "values": {"host_band_gap_eV": 3.06, "stable_charges": [0, -1, -2], "further_charges_may_be_stable": true, "transition_levels": [{"charges": "0/-1", "above_valence_band_eV": 1.07, "below_conduction_band_eV": 1.99}, {"charges": "-1/-2", "above_valence_band_eV": 2.15, "below_conduction_band_eV": 0.91}], "formation_energy_with_fermi_level_at_valence_band_top_eV": {"0": 1.36, "-1": 2.43, "-2": 4.58}, "formation_energy_with_fermi_level_in_mid_gap_eV": 0.9, "growth_for_these_energies": {"favours_the_defect": "most", "chemical_potentials_from_elements_at_0_K_eV": {"O": -1.1}, "in_equilibrium_with": ["O₂ gas at 1000 K and 1 bar"]}, "opposite_growth": {"chemical_potentials_from_elements_at_0_K_eV": {"O": -1.28}, "in_equilibrium_with": ["elemental Ag", "solid Ba₉Au₂O₁₂ from the Materials Project", "solid Ag₈Au from Alexandria"], "adds_to_formation_energy_eV": 0.18}, "unpaired_electrons": {"0": 0, "-1": 1, "-2": 0}}, "ground_state": {"method": "r²SCAN", "program": "our DFT code", "energy_above_hull_meV_per_atom": 0, "magnetic_order": "none"}, "notes_on_the_results": {"notes": ["Aligned by the mean electrostatic potential, HSE06's valence-band top lies 0.54 eV below r²SCAN's, and its conduction-band bottom 0.34 eV above r²SCAN's, whose gap is 2.18 eV with the supercell's settings. These values leave out spin–orbit coupling, which hardly changes the ground state's gap. Unless it is said below, a deep level stays put while those edges move, so its depth changes by that edge's shift.", "The formation energies and levels are from single points in our DFT code with r²SCAN, at the same k-point, on the structures that VASP relaxed: the perfect cell's and the defect's at charges of 0, −1 and −2, and also as the trapped hole distorts it. The elements' energies are our DFT code's too, as the chemical potentials are. The structures, the spins, the orbitals that decide which states count and the relaxation that follows a capture are VASP's. So are r²SCAN's own gap and band edges above, and the energy by which the perfect crystal traps a carrier, which therefore compares only roughly with the energies here.", "At a charge of −2, it has 1 Ag at 2.08 Å, 1 Au at 2.35 Å and 4 Ba at 2.62 to 2.78 Å. At a charge of −1, with one unpaired electron and 54% of the atoms' spin on one Ag and one O, it has 1 Ag at 2.03 Å, 1 Au at 2.34 Å and 4 Ba at 2.67 to 2.83 Å. At a charge of 0, it has 1 O at 1.49 Å.", "From its element at 0 K, whatever else that would form, it costs 1.10 eV less.", "At a charge of 0 the defect can capture an electron from the conduction-band bottom, which frees 1.99 eV. Its luminescence isn't settled, since with the atoms held the charge of −1 didn't stay on the defect, so these numbers are only for information. The atoms then rearrange, by 23.7 amu^½ Å in mass-weighted distance, and give 2.05 eV to phonons, which is more than that, so it gives off no light. Of that relaxation, 0.11 eV is the correction for the cell's size, mostly for the ions' polarisation beyond it. The motion and its forces are only those within the cell. An atom moves by 1.5 Å or more, so that distance is too long if a like site lies nearer. By the forces that set off that motion, the phonons' mean energy is 16 meV, and so the Huang–Rhys factor is 130. The two states' parabolas cross 0.00 eV up, which is the classical barrier to capture without light. Any error in HSE06's gap passes into these energies.", "No run was made at a positive charge, since the search stops where PBEsol shows no level of the defect's own for more holes, so such a state isn't ruled out.", "O₂ is taken as no richer than at 1000 K and 1 bar, and all else is at 0 K. With the Fermi level less than 0.77 eV below the conduction-band bottom its energy is below zero, so it would form until it had pushed the Fermi level back.", "By this method, the last electron at a charge of −2 is bound hardly more deeply, if at all, than one that traps itself in the perfect crystal, which gains 0.78 eV with its self-interaction avoided. So it may belong or pass to the host, and that charge may not be stable. Each charge's spin was chosen at a k-point that splits degenerate levels, and in PBEsol unless another came close there, so a higher one may be the true one. Only its likeliest places were calculated, so a lower one may have been missed. Only the nearest neighbours are listed, so longer bonds may be left out. HSE06 often makes so wide a gap too narrow, by a few tenths of an eV or, in the widest, by over 2 eV, so levels may lie further from one edge or both than is given, and one just inside the true gap may be missed. The edges' error also passes into the formation energies of charged states, and of those with a shallow or localised carrier."]}, "run_times": {"this_property": ["Our DFT code, r²SCAN single point (24 atoms, 24 k-points): 23 s on 4 vCPUs (AMD EPYC).", "Our DFT code, HSE06 single point with band energies (24 atoms, 24 k-points, bands at 5 k-points): 4.9 min on 16 vCPUs (AMD EPYC).", "Our DFT code, r²SCAN single point with band energies (24 atoms, 75 k-points, bands at 4 k-points): 11 s on 16 vCPUs (AMD EPYC).", "Our DFT code, r²SCAN DFPT Γ-point phonons, permittivity and Born charges with their ground state (24 atoms, 40 k-points, further k-points of its own for the field's response): 8.4 min on 16 vCPUs (Intel Xeon).", "pydefect, finite-size charge corrections, 13 runs: 1 to 6 s each on 4 vCPUs (AMD EPYC), summing to 41 s.", "Our DFT code, r²SCAN single point, 5 runs (1 k-point): from 29 s (72 atoms) to 2.7 min (73 atoms, spin-polarised, charged cell) on 4 vCPUs (Intel Xeon), summing to 7.5 min.", "Our DFT code, r²SCAN single point with band energies (24 atoms, 75 k-points, bands at 13 k-points): 87 s on 4 vCPUs (Intel Xeon).", "Its runs, timed or not, include those on the perfect crystal, and any on an element, but not those behind its hull of competing phases."]}}